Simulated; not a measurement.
{"formula": "BaAu4Sn4", "space_group": "C2/m", "property": "plasma frequency and Fermi velocity", "method": {"name": "r²SCAN", "program": "The DFT code and BoltzTraP2 26.3.1", "known_error": "In our tests on 28 metals, its plasma frequencies missed the measured ones by 13% in the median and were mostly too high, most of all in the magnets Fe and FeSn, at 1.7 and 2.6 times the measured."}, "notes": ["BoltzTraP2 interpolated the bands from 4942 irreducible k-points. The sums over the Fermi surface are at 300 K, without spin–orbit coupling. The plasma frequency is Drude's, unscreened. All electrons are taken to have one mean free path λ, which isn't calculated. Correlations that make electrons heavier are left out."], "values": {"plasma_frequency_eV": 4.27, "rms_fermi_velocity_1e5_m_per_s": 6.33, "resistivity_times_mean_free_path_1e-16_ohm_m2": 18.6, "lowest_plasma_frequency_eV": 3.31, "highest_plasma_frequency_eV": 5.01, "resistivity_times_mean_free_path_along_best_axis_1e-16_ohm_m2": 13.3, "resistivity_times_mean_free_path_along_worst_axis_1e-16_ohm_m2": 30.1}, "structure": {"cell": {"a": 12.783, "b": 4.866, "c": 9.906, "beta": 129.87}, "sites": [["Ba", "2a", 0, 0, 0], ["Au", "4i", 0.2976, 0, 0.6718], ["Au", "4i", 0.4274, 0, 0.2024], ["Sn", "4i", 0.1996, 0, 0.8471], ["Sn", "4i", 0.3505, 0, 0.4391]], "relaxed_in": "r²SCAN", "starting_structure": "a calculated one from the Alexandria database"}, "ground_state": {"method": "r²SCAN", "program": "dft", "energy_above_hull_meV_per_atom": 59, "magnetic_order": "none"}, "notes_on_the_results": {"notes": ["The plasma frequency is 5.01 eV at 5° from c, 4.31 along b and 3.31 at 5° from the normal to the bc plane, with a root mean square of 4.27. On their own k-mesh, these sums have 0.46 states per eV and atom at the Fermi level.", "The resistivity times λ is 13.3 × 10⁻¹⁶ Ω m² at 6° from c, 19.0 along b and 30.1 at 6° from the normal to the bc plane, with a harmonic mean of 18.6."]}, "run_times": {"this_property": ["r²SCAN single point with band energies, 13 runs (9 atoms, 180 k-points): from 14 s (bands at 86 k-points) to 43 s (bands at 1,235 k-points) on 16 vCPUs (AMD EPYC), summing to 6.5 min.", "BoltzTraP2, band interpolation and Boltzmann transport, 4 runs (9 atoms, 5 bands): from 6 s (86 irreducible k-points) to 21 s (1,840 irreducible k-points) on 4 vCPUs (AMD EPYC), summing to 42 s.", "BoltzTraP2, band interpolation and Boltzmann transport (9 atoms, 5 bands, 4,942 irreducible k-points): 59 s on 32 vCPUs (AMD EPYC).", "Together these used 2.3 vCPU-hours."]}}